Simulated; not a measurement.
{"formula": "NaAs", "space_group": "P2_12_12_1", "property": "piezoelectric response", "method": {"name": "r²SCAN, from the Berry phases and stresses of strained cells, the Born charges and the vibrations at Γ, at 0 K", "program": "dft", "known_error": "In our tests of r²SCAN on three crystals like wurtzite, d₃₃ was 2 to 20% from the measured one, and a soft crystal's coefficients, or those whose electrons' and atoms' parts largely cancel, can be much further off."}, "notes": ["The coefficients are the independent ones of one domain, in Voigt's notation, with x along a and y in the plane of a and b. e is for a held strain, and d for a free crystal. Both change sign in the inverted crystal."], "caution": "Some of these results are doubtful; see the notes after them.", "values": {"largest_longitudinal_e_C_per_m2": 0.01, "largest_longitudinal_d_pC_per_N": null, "largest_shear_d_pC_per_N": null, "size_of_hydrostatic_d_pC_per_N": 0.0, "largest_longitudinal_g_mV_m_per_N": null, "largest_thickness_coupling_k2_percent": 0.0, "largest_shear_thickness_coupling_k2_percent": null, "largest_clamped_film_e31f_C_per_m2": 0.24, "largest_harvesting_figure_GPa": 0.55, "e_C_per_m2": {"e14": 0.01, "e25": 0.21, "e36": -0.24}, "d_pC_per_N": null, "elastic_constants_GPa": {"C11": 49.8, "C12": 17.8, "C13": 16.9, "C22": 38.0, "C23": 16.5, "C33": 42.6, "C44": 6.8, "C55": 18.8, "C66": 5.8}}, "structure": {"cell": {"a": 5.906, "b": 6.24, "c": 10.468}, "sites": [["Na", "4a", 0.1133, 0.1003, 0.4225], ["Na", "4a", 0.1534, 0.3386, 0.7937], ["As", "4a", 0.1153, 0.5379, 0.5392], ["As", "4a", 0.1536, 0.1699, 0.1268]], "relaxed_in": "r²SCAN", "starting_structure": "a calculated one from the Materials Project"}, "ground_state": {"method": "r²SCAN", "program": "dft", "energy_above_hull_meV_per_atom": 0, "magnetic_order": "none"}, "notes_on_the_results": {"notes": ["Strain coefficients, for a free crystal, as calculated but too unsure to count: d₁₄ = 1.4, d₂₅ = 11.3 and d₃₆ = −40.9 pC/N.", "The longitudinal e is largest in size along (x, y, z) = (0.58, 0.58, 0.58), at −0.01 C/m². Of that, +0.01 comes from the electrons with the atoms held, and −0.02 from the atoms' shifts.", "A plate's most nearly longitudinal thickness vibration has a coupling k² of under 0.1%, however the plate is cut. A shear thickness vibration's k² is too unsure to count as a result, since a small error in the forces would change it by more than a quarter.", "In a film that its substrate holds in the plane, the transverse coefficient e₃₁,f, which is the charge on its faces for a stretch in the plane, is up to 0.24 C/m² in size, with the film's normal along (x, y, z) = (0.20, 0.34, 0.92). With that normal, e₃₁,f is +0.24 C/m² for a stretch along (x, y, z) = (−0.69, 0.71, −0.11), against −0.21 for one across that. Of the +0.24, +0.12 comes from the electrons with the atoms held, and +0.12 from the atoms' shifts, to which the vibration at 32 cm⁻¹ (80% As and 20% Na, by kinetic energy) gives +0.21. The harvesting figure e₃₁,f²/ε is up to 0.55 GPa, with the normal along (x, y, z) = (0.15, 0.25, 0.96), where the film's relative permittivity is 12.0.", "The strain coefficients d are too unsure to count one by one, since together they would change by more than a quarter with C₁₁, C₂₂, … C₆₆ each 1 GPa stiffer and the vibrations stiffer by their likely error. Most of that change comes from the vibrations, the lowest of which is at 32 cm⁻¹. So stiffened, the largest longitudinal d would be 1.7 pC/N, a plate's largest voltage coefficient g would be 14.4 mV m/N and the largest shear coefficient would be 20.4 pC/N. The crystal isn't polar, so an equal pressure on all sides gives no polarisation.", "Those oversensitive figures came out as follows: the shear k² 1.7%, the largest longitudinal d 5.4 pC/N, a plate's largest g 43.0 mV m/N and the largest shear coefficient 40.9 pC/N.", "The remaining notes are on the crystal's structure and ground state.", "At its size, the gap in r²SCAN is typically 20 to 40% too narrow, by our tests, and can be under half the real one."]}, "run_times": {"this_property": ["r²SCAN DFPT Γ-point phonons, permittivity and Born charges with their ground state (16 atoms, 72 k-points, further k-points of its own for the field's response): 2.8 min on 16 vCPUs (Intel Xeon).", "r²SCAN single point with Berry-phase polarisation, 7 runs (16 atoms, 320 k-points): 31 to 52 s each on 16 vCPUs (Intel Xeon), summing to 4.8 min.", "Together these used 2.0 vCPU-hours."]}}